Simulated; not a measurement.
{"formula": "Ca2LaIr", "space_group": "Cmcm", "property": "Mössbauer parameters", "of": {"nucleus": "193Ir"}, "method": {"name": "r²SCAN+rVV10", "program": "dft", "known_error": "These runs use's own PAW data, which differ from the ground state's."}, "notes": ["Spin–orbit coupling is left out, which can move the gradients at and beside Ir. In our tests it moved some heavy elements' by next to nothing, and Bi's in Bi₂Se₃ by over half."], "structure": {"cell": {"a": 3.999, "b": 13.057, "c": 9.512}, "sites": [["Ca", "8f", 0, 0.1533, 0.0712], ["La", "4c", 0, 0.4142, 0.25], ["Ir", "4c", 0, 0.7724, 0.25]], "relaxed_in": "r²SCAN+rVV10", "starting_structure": "a calculated one from the Open Quantum Materials Database"}, "values": {"sites": {"Ir": {"isomer_shift_mm_per_s": 2.69, "quadrupole_splitting_mm_per_s": -4.34, "Vzz_1e21_V_per_m2": -27.1, "asymmetry": 0.47, "Vzz_axis": "along c"}}}, "ground_state": {"method": "r²SCAN+rVV10", "program": "dft", "energy_above_hull_meV_per_atom": 7, "magnetic_order": null}, "notes_on_the_results": {"notes": ["The parameters are for atoms at rest. Velocities are for the γ ray of 73 keV. The splitting has the sign of eQVzz, for the ground level's tabulated quadrupole moment Q of +751 mb (Stone, IAEA, INDC(NDS)-0833, 2021).", "By Löwdin's projections in the DFT code, Ir's d orbitals hold 8.22 electrons, and dxy + dx²−y² − (dxz + dyz)/2 − dz² is −0.06, with z along the axis of Vzz. These counts move charge from anions to cations, so they compare only between sites with like neighbours, and to about 0.03 electron. A positive imbalance makes Vzz more positive, but uneven p orbitals, which aren't counted, often outweigh it.", "The isomer shift is against Ir metal, from the density at the nucleus by a straight line that is fitted to the measured shifts of 7 sites. So few sites make the known error itself unsure, and five of them are complex ions, which we calculated in salts of our own choice."]}, "run_times": {"this_property": ["r²SCAN+rVV10 single point with electric field gradients (8 atoms, 1,800 k-points): 88 s on 4 vCPUs (Intel Xeon).", "r²SCAN+rVV10 single point with electric field gradients on a coarser k-mesh as a check (8 atoms, 800 k-points): 53 s on 4 vCPUs (Intel Xeon).", "r²SCAN+rVV10 single point (8 atoms, 432 k-points): 15 s on 16 vCPUs (AMD EPYC).", "Together these used 13 vCPU-minutes."]}}